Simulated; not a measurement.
{"formula": "Pd15Sn4Sb", "space_group": "P4/mmm", "property": "Mössbauer parameters", "of": {"nucleus": "121Sb"}, "method": {"name": "r²SCAN", "program": "dft", "known_error": "In our tests its isomer shifts missed 16 measured ones by 0.5 mm/s on average, and its quadrupole couplings missed 83 measured ones of various elements, three of them Sb's, by 10% in the median."}, "notes": ["The parameters are for atoms at rest. Velocities are for the γ ray of 37.13 keV. The coupling is eQVzz, for the ground level's tabulated quadrupole moment Q of −543 mb (Stone, IAEA, INDC(NDS)-0833, 2021).", "The isomer shift is against InSb, from the density at the nucleus by a straight line that is fitted to the measured shifts of 16 sites. In our tests that line put InSb itself at +0.47 mm/s, and not at zero. How well it ranks similar crystals hasn't been tested.", "Spin–orbit coupling is left out, which can move the gradients at and beside Sn and Sb. In our tests it moved some heavy elements' by next to nothing, and Bi's in Bi₂Se₃ by over half."], "caution": "Some of these results are doubtful; see the notes after them.", "structure": {"cell": {"a": 4.005, "c": 20.022}, "sites": [["Pd", "1a", 0, 0, 0], ["Pd", "2e", 0, 0.5, 0.5], ["Pd", "2g", 0, 0, 0.1993], ["Pd", "2g", 0, 0, 0.3998], ["Pd", "4i", 0, 0.5, 0.1], ["Pd", "4i", 0, 0.5, 0.3], ["Sn", "2h", 0.5, 0.5, 0.202], ["Sn", "2h", 0.5, 0.5, 0.4006], ["Sb", "1c", 0.5, 0.5, 0]], "relaxed_in": "r²SCAN", "starting_structure": "a calculated one from the Alexandria database"}, "values": {"sites": {"Sb": {"isomer_shift_mm_per_s": 0.49, "quadrupole_coupling_mm_per_s": -0.69, "Vzz_1e21_V_per_m2": 1.58, "asymmetry": 0, "Vzz_axis": "along c"}}}, "ground_state": {"method": "r²SCAN", "program": "dft", "energy_above_hull_meV_per_atom": 7, "magnetic_order": "none"}, "notes_on_the_results": {"notes": ["At Sb, a coarser mesh of k-points changes the quadrupole coupling by 0.10 mm/s.", "By Löwdin's projections, Sb's valence shell holds 1.62 s and 3.09 p electrons, of which the p orbital along the axis of Vzz holds 1.02 electrons, and the two across it 1.04 each on average. These counts move charge from anions to cations, so they compare only between sites with like neighbours, and to about 0.03 electron. In our tests an imbalance of under 0.2 electron followed the gradient poorly. In a few test crystals an s electron was worth about −19 mm/s of shift, and a p electron +1."]}, "run_times": {"this_property": ["r²SCAN single point with electric field gradients, 2 runs (20 atoms): 21 s (288 k-points) and 44 s (576 k-points) on 16 vCPUs (Intel Xeon).", "r²SCAN single point (20 atoms, 676 k-points): 37 s on 16 vCPUs (AMD EPYC).", "Together these used 27 vCPU-minutes."]}}